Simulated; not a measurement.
{"formula": "Ti2FeGa3", "space_group": "P6_3/mmc", "property": "magnetic ground state among collinear orders", "method": {"name": "r²SCAN", "program": "dft", "known_error": "On metals of V to Ni other than oxides and halides in our tests, it told rightly whether a magnet has a net moment or is an antiferromagnet in 82 of 96, made strong magnets' net moments 14% too large on average, and gave moments to 13 of 22 that have no magnetic order. Its competing phases and elements may have used any of our builds. Put on one zero, their energies agreed within 0.13 meV per atom in nine of ten, but about one magnetic run in fifty ended in another state."}, "notes": ["The moments are spins alone, and a site's is that within a sphere whose radius is about 0.4 of its atom's shortest bond.", "r²SCAN puts the magnetic metals Cr, Fe and Co too low in energy beside many of their compounds, so one that has been made can seem unstable, most of all where that element is among its competing phases.", "Plain r²SCAN's moments in the antiferromagnetic metals that we tested were about right where the measured ones are large, but 1 to 2 μB too high where those are about 2 μB or less. Plain r²SCAN also gives moments, small or large, to many metals that have no magnetic order."], "caution": "Some of these results are doubtful; see the notes after them.", "values": {"magnetic_order": "antiferromagnetic", "kind_of_order_is_decided_in_this_method": true, "net_moment_μB_per_formula_unit": 0.0, "site_moments_μB": {"Ti": [0.22, -0.22], "Fe": [2.43, -2.43]}, "list_of_orders": [{"order": "the ground state's order (spins opposed in all of the Fe–Fe pairs at 3.97 Å and 2/3 at 5.08 Å)", "energy_meV_per_magnetic_atom": -108}, {"order": "spins opposed in all of the Fe–Fe pairs at 3.97 Å and none at 5.08 Å", "energy_meV_per_magnetic_atom": -83}, {"order": "spins opposed in half of the Fe–Fe pairs at 3.97 Å and 2/3 at 5.08 Å", "energy_meV_per_magnetic_atom": -63}, {"order": "spins opposed in none of the Fe–Fe pairs at 3.97 Å and 2/3 at 5.08 Å", "energy_meV_per_magnetic_atom": -30}, {"order": "parallel spins", "energy_meV_per_magnetic_atom": 0}]}, "structure": {"cell": {"a": 5.028, "c": 8.014}, "sites": [["Ti", "4f", "1/3", "2/3", 0.0586], ["Fe", "2a", 0, 0, 0], ["Ga", "6h", 0.8308, 0.6616, 0.25]], "relaxed_in": "r²SCAN", "starting_structure": "a calculated one from the Alexandria database"}, "ground_state": {"method": "r²SCAN", "program": "dft", "energy_above_hull_meV_per_atom": 56}, "notes_on_the_results": {"notes": ["By their coarse meshes of k-points, the list's energies can be several meV off.", "Spins are opposed in all of the Fe–Fe pairs at 4.01 Å and in 2/3 at 5.03 Å. The spins form alternating (102) layers, 2.9 Å apart.", "This is the lowest state found from eight collinear starts. The list's distances and energies, per Fe, are from rougher runs with fewer k-points, on the structure relaxed from parallel spins. With the two compared states relaxed and with the full k-points, this state lies 127 meV per Fe below parallel spins. The list leaves out further states, from +9.4 up.", "By our own fit to the orders' energies, the couplings compete. So a non-collinear order, which this search leaves out, may be lower.", "In its magnetic order, a distortion strains the crystal by up to 0.2%, which is averaged out in the structure that is given."]}}